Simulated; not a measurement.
{"formula": "Rh4CuGe2", "space_group": "R-3m", "property": "relaxed structure and formation energy", "method": {"name": "r²SCAN", "program": "dft", "known_error": "On alloys and other crystals with few anions or none in our tests, it missed measured formation enthalpies by 0.05 eV per atom and volumes by 1.5% on average. Its competing phases and elements may have used any of our builds. Put on one zero, their energies agreed within 0.13 meV per atom in nine of ten, but about one magnetic run in fifty ended in another state."}, "notes": ["A learned potential took the relaxation's first steps, and DFT finished it. No distortion of lower symmetry was looked for, except any that an order of spins or orbitals brings, so the crystal may be unstable against one.", "The hull is built from a list of measured and predicted phases of these elements, in the same method. Most of those were relaxed by a learned potential and then loosely by DFT, which in a few left the potential's cell as it was.", "In our tests the cohesive energies of 22 transition metals missed by 0.4 eV per atom on average, and a compound carries its elements' errors in proportion.", "The states at the Fermi level are averaged over about 0.1 eV.", "A label such as Rh1 counts that element's sites, in the structure's order.", "The formation energy is relative to fcc Rh, fcc Cu and diamond Ge.", "Our list of phases has no other structure of this formula, so none was compared."], "values": {"formation_energy_eV_per_atom": -0.41, "energy_above_hull_meV_per_atom": 15, "cohesive_energy_eV_per_atom": 5.18, "band_gap_eV": 0.0, "states_at_fermi_level_per_eV_per_atom": 0.45, "unenhanced_sommerfeld_coefficient_mJ_per_K2_per_mol_of_atoms": 1.06, "density_g_per_cm3": 10.42, "volume_Å3_per_atom": 14.13, "magnetic_order": "none", "dimensions_of_bonding": 3, "is_polar": false, "nearest_neighbours_Å": {"Rh–Ge": 2.46, "Rh–Cu": 2.53}, "neighbours": {"Rh1": "4 Ge (1 at 2.46 and 3 at 2.51 Å), 1 Cu at 2.54 Å and 6 Rh (3 at 2.89 and 3 at 2.91 Å)", "Rh2": "4 Ge (3 at 2.53 and 1 at 2.61 Å), 3 Cu at 2.53 Å and 6 Rh (3 at 2.91 and 3 at 2.95 Å)", "Cu": "8 Rh (6 at 2.53 and 2 at 2.54 Å) and 6 Ge at 2.94 Å", "Ge": "8 Rh at 2.46 to 2.61 Å and 3 Cu at 2.94 Å"}, "lowest_mixture_of_other_formulas": [{"formula": "Rh2CuGe", "space_group": "Fm-3m", "share_of_atoms": 0.571, "formation_energy_eV_per_atom": -0.393, "structure_is_from": "the Materials Project"}, {"formula": "Rh2Ge", "space_group": "Pnma", "share_of_atoms": 0.429, "formation_energy_eV_per_atom": -0.468, "structure_is_from": "the Materials Project"}], "energy_above_that_mixture_meV_per_atom": 15}, "structure": {"cell": {"a": 4.117, "c": 20.215}, "sites": [["Rh", "6c", 0, 0, 0.1258], ["Rh", "6c", 0, 0, 0.3764], ["Cu", "3a", 0, 0, 0], ["Ge", "6c", 0, 0, 0.2473]], "relaxed_in": "r²SCAN", "before_relaxation": {"source": "a calculated one from the Alexandria database", "space_group": "R-3m", "cell": {"a": 4.165, "c": 20.468}, "sites": [["Rh", "6c", 0, 0, 0.1258], ["Rh", "6c", 0, 0, 0.3765], ["Cu", "3a", 0, 0, 0], ["Ge", "6c", 0, 0, 0.2473]]}}, "notes_on_the_results": {"notes": ["No lower state came from starting with parallel spins."]}, "run_times": {"relaxation_and_ground_state": ["The learned potential PET-MAD, first guess at the structure, which DFT may not use (7 atoms): 14 s on 4 vCPUs (AMD EPYC).", "r²SCAN single point, 5 runs (7 atoms): from 6 s (392 k-points, light settings) to 15 s (392 k-points, spin-polarised, light settings) on 4 vCPUs (AMD EPYC), summing to 51 s.", "r²SCAN relaxation (7 atoms, 500 k-points, 6 steps): 22 s on 4 vCPUs (AMD EPYC).", "r²SCAN single point with band energies (7 atoms, 500 k-points, bands at 213 k-points): 15 s on 4 vCPUs (AMD EPYC).", "Together these used 6.8 vCPU-minutes."]}}